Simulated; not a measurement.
{"material": "amorphous SiO₂/largely crystalline HfO₂ with an oxide layer of 75% Ca and 25% Sn", "family": "dipole layers between amorphous silica and largely crystalline hafnia", "design": {"dopant": "Sn", "codopant": "Ca", "share": 75}, "added_cations_1e14_per_cm2": {"Ca": 5.44, "Sn": 1.81}, "method": "Learned potentials made this structure. NEP89 quenched the two films, and PET-MAD relaxed them, and then, with every mass set to 25 u, melted the middle of the stack at 5000 K, held it at 3200 K for 4.5 ps, cooled it to 1400 K in 9 ps and then to 100 K, and relaxed it. r²SCAN at 500 eV (PAW, Γ point, dipole correction) then relaxed it for up to 12 steps, towards 0.12 eV/Å. Atoms tagged 0 stayed where the potentials put them, and those tagged 2 moved as one body. The undoped stacks' and crystalline oxides' values were calculated beforehand in the DFT code, with the same PAW files. A threshold shift is the vacuum step of a blank, which is the same stack with a layer of HfO₂, less this stack's.", "check_against_measurements": "This method missed its check: for six elements, differences between mean shifts were 0.32 V off, where 0.25 was allowed and predicting no change gives 0.44. That supports a large change's direction, and not its size. The other quantities are unchecked. No measured shift was compared for Ca. No measured shift was compared for Sn.", "limits": "There is no silicon channel, gate metal or fixed charge, and the layer was put at the interface by hand. The potentials have no explicit long-range electrostatics. PET-MAD's energies favour large dipoles more than r²SCAN's do, so it probably exaggerates differences between layers. The slab's free faces can set its gap. The melt's height is fixed by an assumed volume for each oxide, which the added thickness mostly repeats.", "note": "This is one small glass. Its step scatters from glass to glass by 0.6 to 1.2 V, depending on the layer, so only the mean of many is a prediction. A state's shares are as the DFT code divides it among the atoms, and another division would give other shares.", "zero_of_the_shifts": "The blank only adds HfO₂ to HfO₂, which should shift nothing, yet its vacuum step lies 0.26 ± 0.05 V from that of the stack with no layer, for an unknown cause. So the zero of these shifts is unsure by about that much, and those from the blank were mostly more negative than the measured ones.", "threshold_shift_of_all_cells_V": {"mean": -0.666, "standard_error": 0.08, "cells": 123, "mean_from_the_stack_with_no_layer": -0.394}, "r2SCAN": {"vacuum_step_hafnia_less_silica_eV": 0.199, "slab_gap_eV": 2.806, "highest_filled_state_shares": {"O": 0.94, "Si": 0.01, "Hf": 0.01, "Ca": 0.03, "Sn": 0.01}, "lowest_empty_state_shares": {"O": 0.56, "Si": 0.11, "Hf": 0.01, "Ca": 0.02, "Sn": 0.31}, "threshold_shift_V": -2.06, "largest_force_left_eV_per_angstrom": 0.107, "dopants": {"Ca": {"effective_coordination_number": 5.29, "oxygen_bond_angstrom": 2.362, "share_of_its_oxygens_on_Si": 0.52, "share_of_its_oxygens_on_Hf": 0.43}, "Sn": {"effective_coordination_number": 4.17, "oxygen_bond_angstrom": 1.991, "share_of_its_oxygens_on_Si": 0.44, "share_of_its_oxygens_on_Hf": 0.22}}, "Si_O_Si_bridges": 42, "oxygens_on_one_Si": 11, "O_O_bonds": 0}, "structure_from_the_learned_potentials": {"cell_angstrom": [10.5, 10.5, 29.0], "elements": "O O O O Si O Si O O O O O Si O O Si Si Si O Si Si O O O Si O Si O O Si O O O Si O O O O O Si Si O O Si O O O O O Si Si O O O O O O Si Si O Si O O O Si Si O O Si O O Si O Hf Hf O O O O O O O O O O O O Hf O O Hf Hf O O O Hf Hf O O Hf O Hf Hf O Hf Hf Hf Hf O O Hf O Hf O O O O O O O O O O Hf O O O O Hf Hf Hf Hf O O O O Hf O Hf O O Hf O O Ca Ca O Ca O O O O O O Ca Sn Ca Sn O Ca O O", "tags": "010011110010000101000110111100010010000011101100100010111111000110101101212112222211122112221222111211121121112222121111211121222112122222212111111111111111111111", "positions_angstrom": [[7.958, 3.794, 7.802], [6.41, 8.869, 10.085], [5.118, 6.359, 5.502], [9.864, 5.05, 6.251], [2.951, 9.51, 9.844], [0.877, 2.778, 9.953], [3.466, 4.1, 11.156], [9.423, 8.24, 13.558], [9.252, 0.925, 7.953], [0.346, 1.408, 5.82], [4.94, 3.925, 11.758], [6.62, 9.999, 7.816], [1.799, 3.466, 8.764], [5.679, 4.941, 7.591], [5.818, 0.955, 5.643], [1.608, 8.016, 14.773], [1.825, 1.175, 6.498], [6.757, 7.506, 10.905], [1.164, 7.209, 6.709], [4.845, 2.131, 6.194], [5.746, 4.946, 5.958], [6.469, 3.368, 9.825], [6.309, 1.73, 12.031], [1.703, 10.051, 6.503], [1.559, 1.807, 11.069], [7.335, 8.296, 12.154], [8.62, 4.706, 13.081], [9.406, 3.363, 13.638], [5.318, 7.782, 7.832], [0.31, 5.913, 7.283], [3.46, 8.271, 6.157], [3.061, 5.644, 11.496], [8.858, 8.914, 8.982], [5.643, 9.071, 8.765], [3.298, 8.354, 10.949], [2.117, 8.838, 8.582], [7.311, 4.863, 5.493], [4.976, 3.59, 5.442], [1.847, 2.175, 7.786], [2.095, 8.552, 6.984], [9.3, 7.43, 9.622], [1.242, 7.221, 13.336], [8.104, 0.497, 10.443], [9.296, 1.217, 6.324], [7.917, 5.418, 14.327], [3.191, 3.862, 9.533], [4.357, 10.012, 9.083], [9.771, 6.56, 8.308], [9.7, 5.723, 12.442], [6.4, 3.652, 8.275], [5.002, 7.804, 6.232], [8.697, 2.614, 5.748], [10.261, 7.659, 10.925], [8.28, 0.032, 5.774], [0.541, 1.549, 12.3], [9.834, 5.343, 17.656], [5.386, 6.681, 10.979], [8.5, 10.454, 9.035], [9.946, 1.831, 13.53], [4.345, 7.295, 13.3], [6.719, 10.214, 6.179], [3.318, 1.574, 5.92], [5.481, 2.404, 7.704], [2.684, 2.767, 11.806], [10.261, 7.266, 12.602], [8.514, 4.124, 6.305], [2.195, 0.368, 10.491], [6.064, 8.851, 5.554], [6.364, 3.217, 11.432], [7.902, 6.716, 10.072], [1.253, 4.799, 8.015], [3.96, 7.025, 11.784], [6.317, 2.416, 21.735], [8.781, 9.376, 19.311], [7.782, 2.414, 23.127], [6.405, 9.835, 14.023], [10.198, 4.157, 19.927], [1.064, 5.917, 21.738], [1.064, 9.421, 21.734], [1.067, 2.42, 21.744], [9.04, 9.43, 21.537], [3.828, 7.67, 23.494], [10.193, 0.687, 19.904], [7.339, 9.482, 17.798], [7.656, 4.168, 19.67], [6.634, 4.162, 23.557], [3.791, 9.431, 21.538], [0.913, 0.744, 18.302], [4.785, 2.35, 17.885], [3.826, 4.168, 23.504], [5.204, 7.665, 22.028], [7.787, 5.913, 23.126], [7.293, 5.829, 17.804], [1.389, 7.669, 23.546], [9.042, 2.417, 21.545], [5.198, 0.667, 22.027], [6.108, 4.208, 18.272], [7.677, 7.648, 19.488], [6.004, 4.028, 16.136], [10.448, 0.67, 22.029], [7.667, 0.627, 19.712], [6.112, 7.672, 17.999], [3.523, 9.435, 19.392], [6.64, 7.664, 23.553], [3.415, 5.987, 19.421], [6.214, 0.624, 18.313], [7.787, 9.418, 23.123], [3.462, 2.438, 19.47], [2.391, 0.696, 19.737], [10.055, 9.704, 17.741], [2.536, 5.917, 23.123], [6.314, 9.416, 21.738], [2.535, 2.418, 23.132], [9.074, 4.168, 23.501], [2.388, 4.174, 19.722], [1.383, 0.667, 23.556], [2.078, 2.434, 17.865], [1.879, 5.908, 17.936], [2.071, 9.571, 17.835], [5.859, 7.571, 16.044], [9.074, 0.666, 23.502], [10.197, 7.635, 19.524], [7.303, 2.391, 17.888], [8.768, 5.893, 19.313], [6.631, 0.667, 23.552], [4.947, 0.704, 19.893], [3.825, 0.67, 23.5], [1.386, 4.171, 23.558], [10.452, 7.67, 22.025], [8.737, 2.412, 19.436], [1.008, 7.813, 17.872], [10.45, 4.166, 22.032], [4.908, 7.688, 19.815], [9.041, 5.919, 21.541], [9.079, 7.671, 23.494], [3.794, 5.914, 21.541], [2.536, 9.421, 23.122], [3.792, 2.422, 21.546], [5.199, 4.163, 22.032], [0.392, 7.841, 15.914], [6.315, 5.912, 21.742], [0.891, 4.13, 18.294], [4.848, 9.523, 17.873], [4.903, 4.091, 19.9], [7.27, 7.648, 14.286], [8.402, 4.294, 16.151], [2.871, 7.517, 15.633], [2.309, 1.358, 14.192], [0.2, 1.502, 14.905], [4.191, 0.916, 15.32], [3.179, 3.788, 15.062], [4.726, 5.835, 17.924], [2.399, 7.749, 19.53], [8.817, 0.702, 13.369], [4.457, 9.187, 15.112], [7.239, 10.482, 12.391], [9.911, 9.816, 15.158], [4.543, 2.716, 15.871], [7.555, 4.149, 12.002], [4.294, 5.892, 15.33], [10.069, 2.432, 17.912], [1.743, 9.613, 14.46]]}, "structure_after_r2SCAN": {"cell_angstrom": [10.5, 10.5, 29.0], "elements": "O O O O Si O Si O O O O O Si O O Si Si Si O Si Si O O O Si O Si O O Si O O O Si O O O O O Si Si O O Si O O O O O Si Si O O O O O O Si Si O Si O O O Si Si O O Si O O Si O Hf Hf O O O O O O O O O O O O Hf O O Hf Hf O O O Hf Hf O O Hf O Hf Hf O Hf Hf Hf Hf O O Hf O Hf O O O O O O O O O O Hf O O O O Hf Hf Hf Hf O O O O Hf O Hf O O Hf O O Ca Ca O Ca O O O O O O Ca Sn Ca Sn O Ca O O", "tags": "010011110010000101000110111100010010000011101100100010111111000110101101212112222211122112221222111211121121112222121111211121222112122222212111111111111111111111", "positions_angstrom": [[7.958, 3.794, 7.802], [6.445, 8.869, 10.061], [5.118, 6.359, 5.502], [9.864, 5.05, 6.251], [2.962, 9.495, 9.822], [0.9, 2.789, 9.959], [3.547, 4.074, 11.093], [9.524, 8.256, 13.2], [9.252, 0.925, 7.953], [0.346, 1.408, 5.82], [5.026, 3.935, 11.706], [6.62, 9.999, 7.816], [1.799, 3.466, 8.764], [5.679, 4.941, 7.591], [5.818, 0.955, 5.643], [1.652, 7.959, 14.518], [1.825, 1.175, 6.498], [6.729, 7.544, 10.949], [1.164, 7.209, 6.709], [4.845, 2.131, 6.194], [5.746, 4.946, 5.958], [6.498, 3.283, 9.803], [6.311, 1.691, 12.072], [1.703, 10.051, 6.503], [1.65, 1.79, 11.009], [7.088, 8.348, 12.27], [8.806, 4.695, 12.88], [9.646, 3.392, 13.461], [5.318, 7.782, 7.832], [0.31, 5.913, 7.283], [3.46, 8.271, 6.157], [3.088, 5.598, 11.414], [8.858, 8.914, 8.982], [5.643, 9.071, 8.765], [3.298, 8.328, 10.893], [2.117, 8.838, 8.582], [7.311, 4.863, 5.493], [4.976, 3.59, 5.442], [1.847, 2.175, 7.786], [2.095, 8.552, 6.984], [9.322, 7.448, 9.595], [1.371, 7.168, 13.076], [8.116, 0.489, 10.465], [9.296, 1.217, 6.324], [8.188, 5.406, 14.152], [3.229, 3.843, 9.472], [4.357, 10.012, 9.083], [9.771, 6.56, 8.308], [9.842, 5.692, 12.148], [6.4, 3.652, 8.275], [5.002, 7.804, 6.232], [8.697, 2.614, 5.748], [10.448, 7.674, 10.727], [8.28, 0.032, 5.774], [0.686, 1.476, 12.246], [10.097, 5.099, 17.215], [5.381, 6.68, 10.935], [8.516, 10.459, 9.06], [10.091, 1.834, 13.429], [4.252, 7.305, 13.233], [6.719, 10.214, 6.179], [3.318, 1.574, 5.92], [5.481, 2.404, 7.704], [2.796, 2.727, 11.717], [10.403, 7.237, 12.352], [8.514, 4.124, 6.305], [2.231, 0.358, 10.419], [6.064, 8.851, 5.554], [6.427, 3.161, 11.415], [7.961, 6.786, 10.204], [1.253, 4.799, 8.015], [3.935, 7.0, 11.721], [6.548, 2.156, 21.279], [9.024, 9.123, 18.867], [8.013, 2.154, 22.671], [6.871, 9.859, 14.324], [10.428, 3.925, 19.482], [1.295, 5.656, 21.282], [1.295, 9.161, 21.278], [1.298, 2.16, 21.288], [9.271, 9.17, 21.081], [4.059, 7.41, 23.037], [10.411, 0.438, 19.474], [7.56, 9.166, 17.352], [7.892, 3.915, 19.204], [6.865, 3.902, 23.101], [4.022, 9.171, 21.082], [1.132, 0.506, 17.883], [5.031, 2.096, 17.391], [4.057, 3.908, 23.048], [5.435, 7.405, 21.572], [8.018, 5.653, 22.67], [7.531, 5.607, 17.381], [1.62, 7.409, 23.09], [9.273, 2.157, 21.089], [5.429, 0.407, 21.571], [6.358, 3.953, 17.822], [7.917, 7.394, 19.107], [6.309, 3.795, 15.672], [10.679, 0.409, 21.573], [7.887, 0.358, 19.239], [6.341, 7.399, 17.652], [3.725, 9.195, 18.952], [6.87, 7.404, 23.097], [3.641, 5.694, 18.992], [6.457, 0.36, 17.841], [8.018, 9.158, 22.667], [3.716, 2.168, 19.004], [2.62, 0.454, 19.308], [10.221, 9.593, 17.29], [2.767, 5.656, 22.667], [6.545, 9.156, 21.282], [2.766, 2.158, 22.676], [9.305, 3.908, 23.044], [2.616, 3.891, 19.285], [1.614, 0.406, 23.1], [2.32, 2.165, 17.402], [2.154, 5.608, 17.471], [2.264, 9.329, 17.429], [5.933, 7.304, 15.718], [9.304, 0.406, 23.046], [10.442, 7.389, 19.026], [7.55, 2.131, 17.428], [9.022, 5.652, 18.874], [6.862, 0.407, 23.096], [5.184, 0.457, 19.42], [4.056, 0.409, 23.044], [1.617, 3.91, 23.102], [10.682, 7.409, 21.569], [8.957, 2.152, 19.002], [1.299, 7.502, 17.38], [10.681, 3.906, 21.576], [5.137, 7.427, 19.372], [9.272, 5.659, 21.085], [9.31, 7.41, 23.038], [4.025, 5.654, 21.085], [2.766, 9.161, 22.666], [4.022, 2.161, 21.09], [5.43, 3.903, 21.576], [0.361, 7.699, 15.536], [6.546, 5.652, 21.285], [1.132, 3.857, 17.862], [5.045, 9.294, 17.422], [5.142, 3.812, 19.44], [7.621, 7.571, 14.346], [8.703, 3.982, 15.795], [2.808, 7.407, 15.522], [2.398, 1.307, 14.092], [0.288, 1.493, 14.82], [4.404, 0.739, 14.788], [3.397, 3.559, 14.749], [4.948, 5.535, 17.497], [2.648, 7.471, 19.059], [8.928, 0.776, 13.228], [4.613, 9.017, 14.993], [7.286, 10.475, 12.514], [9.933, 9.786, 14.955], [4.88, 2.498, 15.367], [7.679, 4.049, 11.914], [4.298, 5.738, 15.133], [10.292, 2.209, 17.506], [1.795, 9.55, 14.262]]}, "run_times": ["melt and quench of 2 cells with the learned potential PET-MAD, 64 runs (162 atoms): 1,901 to 6,134 s each on 4 vCPUs (AMD EPYC, Intel Xeon).", "r²SCAN relaxation, 128 runs (162 atoms): 123 to 1,045 s each on 16 vCPUs (AMD EPYC, Intel Xeon).", "HSE06 single point, 4 runs (162 atoms): 644 to 1,051 s each on 16 vCPUs (Intel Xeon)."]}